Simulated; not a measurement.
{"formula": "K3Ac2NpTe6", "space_group": "C2/m", "property": "magnetic ordering temperature, exchange couplings and magnons", "method": {"name": "r²SCAN+rVV10 fit to collinear orders' energies, with a classical Monte Carlo", "program": "The DFT code and UppASD 6.0.2", "known_error": "Our tests had too few crystals with such spins to give its error."}, "notes": ["The couplings are from the energies of collinear orders, with the relaxed crystal held. 10 runs were made, in cells of up to 24 atoms. The k-meshes have 12 to 18 points.", "The Curie–Weiss temperature is much rougher than an ordering temperature, and can have the wrong sign where couplings compete.", "With the same couplings, quantum spins S would have mean-field and Curie–Weiss temperatures (S + 1)/S times as large as these classical ones.", "The remaining notes are on the crystal's structure and ground state.", "A partly filled 5f shell has several states in r²SCAN, and a calculation can end in one that is up to 0.1 eV per atom above the lowest, with another gap and another ranking of the magnetic orders.", "The ground state's moments on neptunium are the spins alone, without the orbital moments that spin–orbit coupling brings. The real moments on neptunium, and their order, may be quite different, or they may vanish.", "With moments on an open 5f shell, the gap in r²SCAN+rVV10 was typically one to two thirds of HSE06's in our tests, both without spin–orbit coupling, which may narrow them.", "With spin–orbit coupling a gap in r²SCAN+rVV10 is usually too narrow, so it needn't be nearer the real one than the gap without.", "r²SCAN+rVV10 can choose the wrong magnetic order, or give one to a crystal that really has none."], "caution": "Some of these results are doubtful; see the notes after them.", "structure": {"cell": {"a": 21.216, "b": 4.748, "c": 9.775, "beta": 105.74}, "sites": [["K", "2a", 0, 0, 0], ["K", "4i", 0.332, 0, 0.6657], ["Ac", "4i", 0.3352, 0, 0.1698], ["Np", "2c", 0, 0, 0.5], ["Te", "4i", 0.1567, 0, 0.5891], ["Te", "4i", 0.1715, 0, 0.0724], ["Te", "4i", 0.4974, 0, 0.2768]], "relaxed_in": "r²SCAN+rVV10", "starting_structure": "a calculated one from the Alexandria database"}, "values": {"neel_temperature_K": null}, "ground_state": {"method": "r²SCAN+rVV10", "program": "dft", "energy_above_hull_meV_per_atom": 0, "magnetic_order": "antiferromagnetic"}, "notes_on_the_results": {"notes": ["Because of the f moments of Np, none of the figures below is given as a value.", "They are fitted to E = −Σ J e·e over pairs of unit vectors, so a positive J favours parallel spins. There are 3 couplings, out to 10.9 Å, which take in those of longer bonds. Of the couplings, 2 are too small to tell from none, and taken as none. The fit misses the energies by 0.03 meV per spin, where those energies span 9.4 meV per spin. The spins are Np 4.0 μB, by the orders' net moments. Spin–orbit coupling is left out, and the functional describes the f moments of Np badly, so what follows may be far from the truth. One of the orders lies 9.4 meV per spin below the calculated order.", "The chief couplings in meV, each with the first atom's number of such neighbours and how their spins lie: Np–Np +4.67 (2 at 4.75 Å, opposed).", "All of one atom's couplings add up to: Np −9.35 meV. In such a sum each counts as positive where it favours this order. In the model, parallel spins lie 9.3 meV per spin below this order, with the structure held.", "Cooled in UppASD, the model ends in a spiral or canted state, 9.3 meV per spin below this order. In that state the Np–Np pairs at 4.75 Å that are opposed in this order have a mean cosine of +1.00.", "In a classical Monte Carlo (UppASD) it is disordered even at a twenty-fifth of the 36 K of mean field, so no ordering temperature or magnons are given. Its couplings of over a twentieth of the strongest join the spins only into chains. The Curie–Weiss temperature is +36 K for these classical spins.", "The remaining notes are on the crystal's structure and ground state.", "The ground state's band edges weren't searched for again with spin–orbit coupling, so its gap with that may be too wide."]}, "run_times": {"this_property": ["r²SCAN+rVV10 single point, 10 runs (24 atoms, spin-polarised): from 2.5 min to 30 min (both of those: 12 k-points) on 16 vCPUs, summing to 1.7 h.", "UppASD, classical Heisenberg Monte Carlo temperature scan with the model's ground state (2 spins and 2 couplings per cell, supercells of some thousands of spins): 23 s on 16 vCPUs (AMD EPYC).", "Together these used 27 vCPU-hours."]}}